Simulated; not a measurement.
{"formula": "ZrAu", "space_group": "P4/nmm", "property": "orbital make-up of the electronic states", "method": {"name": "r²SCAN, with Löwdin's projections of the states", "program": "our DFT code", "known_error": "In our tests on 61 crystals, our DFT code and VASP agreed within 0.05 eV on a centre and 1 point on a share nine times in ten, but another choice of orbitals often changes a share by 10 to 60% of itself, and typically moves a centre by 0.1 eV, or by 0.3 for an early metal's d and 0.7 for a metal's p."}, "notes": ["Our DFT code projects the states on free atoms' orbitals, made orthogonal by Löwdin's method, and our own script averages over energy, so counts and shares are approximate.", "A shell's centre is the mean energy of the middle 80% of its filled states, over all its element's atoms, and its marks are the means around their 10% and 90% points. Its count includes its share of the bonds, so a formally empty shell has one too.", "Energies are from the Fermi level, and states are counted down to −12 eV, or −17 for Zr 4d. A shell may have gaps between its marks, so its centre is a mean and needn't be a level. Weight in a distant band can pull a mark far out, and the centre too.", "Densities of states are of both spins, and are converged to about 5%, except beside narrow peaks and in dips. Those at the Fermi level are averaged over about 0.1 eV, so beside a steep edge they take in its tail.", "The rest of the states lies in shells that aren't named, such as most elements' outer s, or in no orbital, as between the atoms. Most metals' empty p shells aren't projected on, so their neighbours' counts and shares take in part of that weight.", "These states are calculated without spin–orbit coupling, which would split Au 5d."], "structure": {"origin_choice": 2, "cell": {"a": 3.54, "c": 6.357}, "sites": [["Zr", "2c", 0.25, 0.25, 0.1512], ["Au", "2c", 0.25, 0.25, 0.6274]], "relaxed_in": "r²SCAN", "starting_structure": "a calculated one from the Open Quantum Materials Database"}, "values": {"filled_shells": {"Zr 4d": {"electrons_per_atom": 3.1, "centre_eV": -1.92, "lower_mark_eV": -5.5, "upper_mark_eV": -0.4}, "Au 5d": {"electrons_per_atom": 9.6, "centre_eV": -5.15, "lower_mark_eV": -6.3, "upper_mark_eV": -3.9}}, "states_at_the_fermi_level_per_eV_per_atom": 0.52, "mean_states_per_eV_per_atom_in_ranges_from_the_fermi_level": {"−1.5 to 0 eV": 0.82, "−0.3 to 0 eV": 0.53, "0 to 0.3 eV": 0.48, "0 to 1.5 eV": 0.63}, "shares_at_the_fermi_level_percent": {"Zr 4d": 63, "Au 5d": 5, "the rest": 33}, "states_at_the_fermi_level_per_eV_per_atom_of_its_element": {"Zr 4d": 0.65, "Au 5d": 0.048}}, "ground_state": {"method": "r²SCAN", "program": "our DFT code", "energy_above_hull_meV_per_atom": 0, "magnetic_order": "none"}, "notes_on_the_results": {"notes": ["Within 1.5 eV of the Fermi level the density of states, per eV and atom and averaged over about 0.1 eV, is highest (1.60) at −0.95 eV. It stays above half of that from −1.13 to −0.73 eV. Within 1.5 eV of the Fermi level it is lowest (0.36) at +0.60 eV."]}, "run_times": {"this_property": ["Our DFT code, r²SCAN single point with density of states (4 atoms, 600 k-points, 3,971-point k-mesh for the density of states): 18 s on 4 vCPUs (AMD EPYC)."]}}